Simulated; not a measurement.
{"material": "I4/mmm Pt₂Si(112) on Im-3m Nb(110)", "family": "joints between two conductors", "design": {"substrate": "Nb", "film": "Pt2Si", "fit": 1}, "method": "One abrupt interface between two stoichiometric slabs in vacuum, at 0 K, with the film strained to the substrate. Indices are on the axes of each space group's standard setting. Each crystal was relaxed beforehand in r²SCAN+rVV10 in VASP. The learned potential PET-MAD ranked its faces and endings, and with D3 chose the arrangement, and but for magnetic metals and some other magnets set the film's thinning and inner displacements and each slab's far face, which DFT holds as they are. r²SCAN+rVV10 in our DFT code (PAW, 480 eV, dipole correction) relaxed up to 6 Å on each side of the interface, and the same atoms of each slab alone, for up to three pairs of endings. The values are those of the pair with the highest work of separation less the cost of its two cuts, which is the potential's less what the bare slabs gain in DFT.", "check_against_measurements": {"summary": "The works were compared with published values for 30 pairs. The 6 pairs of solid elements, whose values rest on estimated surface energies, were 0.27 J/m² off (root mean square), but the 24 of a metal on a carbide, nitride or boride, mostly measured as liquid drops and then raised by 28% (the median by which the solid metals' calculated surface energies exceed their liquids' measured surface tensions), were 1.3 J/m² too high on average, and their differences hardly beat predicting none (1.15 against 1.26 J/m²). The work functions of 41 faces, nearly all of elements, were 0.31 eV off, and 0.11 eV too low on average. Works between other compounds, and the distance, are unchecked. About a fifth of the library was added after this comparison: most of its magnets, ordered alloys and semimetals, every crystal of over 24 atoms, and those with Pr, Nd or a noble gas.", "properties": {"work of separation": {"bar": "missed, with an error in a change of 1.18 J/m², against a bar of 0.45 and 1.44 for predicting no change", "least_change_taken_as_resolved": "1.45 J/m²"}, "contact potential": {"bar": "missed, with an error in a change of 0.41 eV, against a bar of 0.30 and 0.82 for predicting no change", "least_change_taken_as_resolved": "0.45 eV"}}}, "warnings": ["Nothing tests how far the two crystals would react in time, or whether this interface could be grown. Other faces, endings or oxygen contents can give very different values."], "substrate": {"formula": "Nb", "space_group": "Im-3m", "lattice_lengths_A": [3.294, 3.294, 3.294], "face": "(110)", "cells_in_the_ending": 1, "outer_planes_before_relaxing": "Nb, Nb at 2.3 Å", "bare_work_function_eV": 4.7}, "film": {"formula": "Pt2Si", "space_group": "I4/mmm", "lattice_lengths_A": [3.938, 3.938, 5.954], "face": "(112)", "cells_in_the_ending": 1, "outer_planes_before_relaxing": "Pt₂Si, Pt₂Si at 2.0 Å", "on_the_relaxed_bare_face": "each element's outermost atom lies at a depth of 0.0 Å for Si and 0.1 Å for Pt", "note": "The lattice lengths are the unstrained crystal's, and the bare levels the strained film's.", "bare_work_function_eV": 5.31}, "fit": "2 cells of Pt₂Si(112) on 6 of Nb(110), with [1-10] along [1-1-1], in 46.0 Å² and 66 atoms; the film is strained by +2.5% and −1.0% in the plane and −0.5% along its normal", "values": {"work_of_separation_J_per_m2": 4.23, "shortest_distance_across_A": 2.68, "contact_potential_eV": 0.61}, "standard_errors": {}, "definitions": {"work_of_separation_J_per_m2": "The energy to part the interface into two relaxed slabs, with the film still strained.", "shortest_distance_across_A": "The shortest distance between an atom of the substrate and one of the film.", "contact_potential_eV": "The film's work function less the substrate's, on the bare faces that join."}, "search": ["the learned potential PET-MAD, with D3's dispersion, relaxed 32 placings, and has a work of separation of 4.32 J/m² for this one", "Pt₂Si ends, before relaxing and in one cell of its face, in Pt₂Si, Pt₂Si at 2.0 Å"], "other_endings": [], "bonding": "shortest distance across 2.68 Å (Si–Nb, the film's atom first); contacts within 1.17 times their covalent radii and 0.7 Å of both atoms' shortest: Si–Nb 8.7 per nm² at 2.68 Å, Pt–Nb 26.1 per nm² at 2.69–3.01 Å", "structure": {"cell_A": [[-5.706, 0.0, 0.0], [0.0, -8.069, 0.0], [0.0, 0.0, 34.56]], "symbols": "Nb Nb Nb Nb Nb Nb Nb Nb Nb Nb Nb Nb Nb Nb Nb Nb Nb Nb Nb Nb Nb Nb Nb Nb Nb Nb Nb Nb Nb Nb Pt Pt Si Pt Pt Si Pt Pt Si Pt Pt Si Pt Pt Si Pt Pt Si Pt Pt Si Pt Pt Si Pt Pt Si Pt Pt Si Pt Pt Si Pt Pt Si", "substrate_atoms": 30, "positions_from_the_learned_potential_A": [[-3.81, -5.38, 6.51], [-2.86, -4.04, 8.74], [-3.8, -5.38, 11.09], [-2.81, -4.01, 13.42], [-3.66, -5.38, 15.66], [-4.76, -2.69, 6.51], [-3.81, -1.35, 8.74], [-4.75, -2.69, 11.09], [-3.83, -1.36, 13.43], [-4.75, -2.66, 15.8], [-0.95, -5.38, 6.51], [-0.0, -4.04, 8.74], [-0.95, -5.38, 11.09], [-5.67, -4.02, 13.44], [-0.81, -5.37, 15.74], [-1.9, -2.69, 6.51], [-0.95, -1.35, 8.74], [-1.9, -2.69, 11.09], [-0.97, -1.35, 13.44], [-1.88, -2.7, 15.8], [-2.86, -0.0, 6.51], [-1.9, -6.73, 8.74], [-2.85, -0.0, 11.09], [-1.89, -6.71, 13.4], [-2.99, -8.05, 15.66], [-0.0, -0.0, 6.51], [-4.76, -6.73, 8.74], [0.0, 0.0, 11.09], [-4.75, -6.73, 13.4], [-0.12, -8.07, 15.73], [-4.8, -6.74, 27.93], [-1.84, -6.75, 27.93], [-0.47, -0.69, 28.05], [-1.91, -0.69, 25.99], [-4.74, -0.69, 25.99], [-3.32, -6.73, 26.08], [-4.75, -6.72, 24.02], [-1.9, -6.72, 24.02], [-0.47, -0.66, 24.02], [-1.89, -0.65, 22.03], [-4.74, -0.65, 22.03], [-3.32, -6.72, 22.01], [-4.75, -6.7, 20.01], [-1.9, -6.74, 20.0], [-0.44, -0.66, 20.01], [-1.73, -0.77, 17.97], [-4.63, -0.7, 18.06], [-3.33, -6.72, 17.98], [-4.8, -2.71, 27.93], [-1.84, -2.71, 27.93], [-0.47, -4.72, 28.05], [-1.91, -4.72, 25.99], [-4.74, -4.72, 25.99], [-3.32, -2.7, 26.08], [-4.75, -2.69, 24.02], [-1.9, -2.69, 24.02], [-0.47, -4.7, 24.02], [-1.91, -4.72, 22.03], [-4.76, -4.72, 22.03], [-3.32, -2.68, 22.04], [-4.76, -2.69, 20.09], [-1.89, -2.68, 20.09], [-0.5, -4.71, 20.01], [-2.01, -4.67, 18.06], [-4.9, -4.61, 17.98], [-3.32, -2.68, 18.09]], "relaxed_positions_A": [[-3.81, -5.38, 6.51], [-2.86, -4.04, 8.74], [-3.8, -5.38, 11.09], [-2.82, -4.02, 13.36], [-3.68, -5.39, 15.61], [-4.76, -2.69, 6.51], [-3.81, -1.35, 8.74], [-4.75, -2.69, 11.09], [-3.83, -1.35, 13.36], [-4.76, -2.69, 15.75], [-0.95, -5.38, 6.51], [-0.0, -4.04, 8.74], [-0.95, -5.38, 11.09], [-5.68, -4.03, 13.37], [-0.83, -5.37, 15.7], [-1.9, -2.69, 6.51], [-0.95, -1.35, 8.74], [-1.9, -2.69, 11.09], [-0.98, -1.34, 13.37], [-1.9, -2.69, 15.75], [-2.86, -0.0, 6.51], [-1.9, -6.73, 8.74], [-2.85, 0.0, 11.09], [-1.89, -6.72, 13.34], [-2.97, -8.05, 15.61], [-0.0, -0.0, 6.51], [-4.76, -6.73, 8.74], [0.0, 0.0, 11.09], [-4.76, -6.72, 13.34], [-0.12, -8.08, 15.7], [-4.8, -6.74, 27.9], [-1.84, -6.75, 27.9], [-0.47, -0.69, 28.01], [-1.91, -0.69, 25.95], [-4.74, -0.69, 25.95], [-3.32, -6.73, 26.04], [-4.75, -6.72, 23.98], [-1.9, -6.72, 23.98], [-0.47, -0.66, 23.99], [-1.89, -0.65, 21.99], [-4.74, -0.66, 22.0], [-3.32, -6.72, 21.97], [-4.74, -6.7, 19.96], [-1.9, -6.73, 19.96], [-0.44, -0.66, 19.98], [-1.76, -0.74, 17.94], [-4.64, -0.7, 18.01], [-3.32, -6.72, 17.91], [-4.8, -2.71, 27.9], [-1.84, -2.71, 27.9], [-0.47, -4.72, 28.01], [-1.91, -4.72, 25.95], [-4.74, -4.72, 25.95], [-3.32, -2.7, 26.04], [-4.75, -2.69, 23.98], [-1.9, -2.69, 23.98], [-0.47, -4.7, 23.99], [-1.91, -4.72, 22.0], [-4.76, -4.72, 21.99], [-3.32, -2.69, 22.0], [-4.76, -2.7, 20.05], [-1.89, -2.67, 20.05], [-0.5, -4.71, 19.98], [-2.01, -4.67, 18.01], [-4.89, -4.63, 17.94], [-3.32, -2.68, 18.02]], "largest_force_eV_per_A": 0.023}, "run_times": ["structure search with the learned potential PET-MAD and D3 (66 atoms): 98 s on 16 vCPUs (AMD EPYC).", "r²SCAN+rVV10 relaxation of a slab in our DFT code, 3 runs (30 to 66 atoms): 32 to 126 s each on 16 vCPUs (AMD EPYC).", "r²SCAN+rVV10 single point of a slab in our DFT code, 3 runs (30 to 66 atoms): 12 to 101 s each on 16 vCPUs (AMD EPYC)."]}